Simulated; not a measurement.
{"formula": "LaGe", "space_group": "Cmcm", "property": "electron–phonon coupling and superconductivity", "method": {"name": "Harmonic phonons and their coupling to the electrons by linear response in r²SCAN, without spin–orbit coupling, and then the isotropic Eliashberg equations, with an assumed μ* of 0.13, the conventional value (arXiv:cond-mat/9604124), which we take at the phonons' root mean square energy", "program": "dft", "known_error": "In our tests on 39 superconductors it gave 0.3 to 5.5 times the measured transition temperature, and typically 1.3 times, on 20 its λ was typically 1.5 times the value inferred from experiment, and a few metals that hardly superconduct, or don't, got transitions of up to 12 K."}, "notes": ["The mesh of phonons stands for a supercell 12 Å wide. The electrons' smearing of 0.4 eV, with which the phonons were calculated, can hide a weak charge-density wave. For the sums over the Fermi surface, the phonons and their coupling were interpolated onto a much denser mesh.", "Our own script gets the gap at 0 K, which is Δ and not 2Δ, from the isotropic transition by Mitrović's fit, the coherence length from that gap, and the penetration depth from λ and the plasma energy, as means over directions for a crystal without defects."], "caution": "Some of these results are doubtful; see the notes after them.", "values": {"electron_phonon_coupling_lambda": 0.48, "lambda_by_the_element_that_moves": {"La": 0.24, "Ge": 0.24}, "three_lowest_branches_share_of_lambda_percent": 20, "most_strongly_coupled_share_of_the_zone_that_gives_half_of_lambda_percent": 45, "superconducting_temperature_K": 0.75, "superconducting_temperature_at_other_mu_star_K": {"0.10": 1.4, "0.16": 0.36}, "superconducting_temperature_anisotropic_K": 0.87, "superconducting_temperature_by_mcmillans_formula_K": 0.85, "superconducting_temperature_by_allen_and_dynes_formula_K": 0.87, "superconducting_gap_meV": 0.12, "london_penetration_depth_nm": 81, "coherence_length_nm": 470, "sommerfeld_coefficient_with_phonon_enhancement_mJ_per_K2_per_mol_of_formula_units": 4.3, "states_of_both_spins_at_fermi_level_per_eV_per_atom": 0.62, "plasma_energy_eV": 3.0, "root_mean_square_fermi_speed_1e6_m_per_s": 0.38, "coupling_weighted_logarithmic_mean_phonon_energy_meV": 13, "coupling_weighted_root_mean_square_phonon_energy_meV": 14, "lambda_times_mean_square_phonon_energy_meV2": 98, "phonon_energy_below_which_half_of_lambda_lies_meV": 13, "highest_phonon_energy_meV": 22}, "measured": ["Measured on LaGe (Pnma): Sommerfeld coefficient 2.5 mJ/(K² mol of atoms) (from the heat capacity, on a single crystal)."], "structure": {"cell": {"a": 4.582, "b": 13.888, "c": 6.773}, "sites": [["La", "4c", 0, 0.0465, 0.25], ["La", "4c", 0, 0.7736, 0.25], ["Ge", "8f", 0, 0.4005, 0.0566]], "relaxed_in": "r²SCAN", "starting_structure": "a measured one from the Crystallography Open Database"}, "ground_state": {"method": "r²SCAN", "program": "dft", "energy_above_hull_meV_per_atom": 0, "magnetic_order": "none"}, "notes_on_the_results": {"notes": ["The anisotropic transition temperature is from equations that let the gap vary over the Fermi surface, and follow the density of states away from the Fermi level. At a quarter of that temperature, the middle 90% of the states at the Fermi level have gaps of 0.086 to 0.155 meV, a spread of 54% of their mean. With a transition under 1 K, that spread is unsure, and isn't among the values.", "With an eighth of the points on the mesh for the Fermi surface, λ comes out 2% lower, and the transition within 0.1 K. The full mesh's density of states is within 3% of the converged one. The phonons' own mesh wasn't refined. At q = (0, 0, 0.5), q = (0, 1, 0), q = (0.5, 0.5, 0) and q = (0.5, 0.5, 0.5) in the reciprocal axes of the cell that is given, where a distortion would double the primitive cell, the phonons are merely interpolated, so an instability there could be missed."]}, "run_times": {"this_property": ["r²SCAN single point, 2 runs (8 atoms): 6 s (48 k-points) and 20 s (432 k-points) on 4 vCPUs (AMD EPYC).", "r²SCAN relaxation (8 atoms, 200 k-points, 3 steps): 8 s on 16 vCPUs (AMD EPYC).", "r²SCAN DFPT electron–phonon coupling with its ground state, Boltzmann resistivity and Eliashberg equations (8 atoms, 162 k-points, 6-point q-mesh, 3,072-point fine k- and q-mesh): 55 min on 60 vCPUs (Intel Xeon).", "Together these used 55 vCPU-hours."]}}